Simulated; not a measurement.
{"property": "binding energies and charge levels of a defect pair", "host": "wurtzite ZnO", "formula": "ZnO", "space_group": "P6_3mc", "defect": "Cu on a site of Zn next to an interstitial Zn", "symbol": "Cu_Zn–Zn_i", "method": "The defects' values and the gaps are calculated by DFT, and not measured. The main ones are the hybrid HSE06's, with PBE0's and r²SCAN's beside them where those were obtained. The program is the DFT code, a plane-wave PAW code, at 420 eV, with one mean-value k-point in each supercell. In every functional the cell is held at r²SCAN's lattice, and the host's sites and the distances between them are r²SCAN's. At each charge r²SCAN relaxed many starts in the small cell (sites, bonds made or broken, spins and random moves), and the best of those in the main cell. HSE06 then relaxed the best few at the charges that might be stable, with further starts where a carrier might settle on one atom. PBE0, whose gap is wider, relaxed HSE06's lowest states again. Charged cells have Kumagai and Oba's correction (Phys. Rev. B 89, 195205), by our own code, with the static permittivity. Band edges are the perfect crystal's in the same functional, a hybrid's from a coarse mesh plus r²SCAN's change to a fine one, and they aren't shifted to the measured gap. As a check of the size, r²SCAN's lowest structures were relaxed again in the large cell. There is no spin–orbit coupling, dispersion term or vibrational energy. Each run's spin is collinear and fixed. Open shells with no net spin were tried only on dangling bonds in a covalent crystal, or where some moments had turned over by themselves. Holes on separate anions were mostly tried only with parallel spins, so their net spin is undecided.", "known_error": "Against 60 measured levels of pairs, most of them in Si and none a deep one in an oxide, this method's HSE06 missed by 0.09 eV on average and by at most 0.42, so close levels or spins may be in the wrong order, and 14 of the 60 came out metastable or at or beyond a band's edge. Against 18 measured binding energies HSE06 missed by 0.21 eV on average and by at most 0.74, nearly always binding too strongly. Other functionals' values weren't checked against measurements. Levels in wide-gap oxides and nitrides are probably less sure, since they move with the share of exact exchange. The large cell moved about 95% of r²SCAN's levels and bindings by 0.09 eV or less, though it tends to move a layered host's further. Searching 61 defects again, with three times the random moves, found a lower state in HSE06 for 5 of them, by 0.2 to 0.5 eV, and at 7 of 183 stable charges.", "definitions": "The two parts are nearest neighbours of their kinds of site, and an interstitial lies beside its partner or on an atom beside it. A binding energy is the separate parts' energy less the pair's, so it's positive where they attract. At a fixed charge the parts share it in the cheapest way that their counted states allow, which may leave a hole (h⁺) or an electron (e⁻) to the crystal. At a given Fermi level each has its own stable charge, and electrons come and go at that level. A neutral defect is the lowest of its neutral state and its charged ones with their carriers given to the crystal, at the band's edge or self-trapped. Each charge has the lowest sites, shape and spin that were found for it, so a level may join states on unlike sites. Levels are thermodynamic. Stable charges, structures and unlabelled values are HSE06's. A level at or just beyond an edge is of a localised state, and may lie inside the real gap, above all where HSE06's is too narrow. Another functional's values are for the same charges, from its own valence band, and may lie outside its own gap. They're left out where no such state was obtained in it, or its lowest isn't counted. A state isn't counted if a carrier has over 30% of its weight spread on the far half of the atoms, so shallow, hydrogen-like levels are missing, and such a donor or acceptor shows as charged across the gap. Nor is one in which the host breaks down at an extreme charge, by joining its anions with more holes than the parts bring or by further atoms leaving their sites, though most that have a milder charge's shape do count, as do most pairs with v_O at +2. Such states weren't searched in full. A state's energy is its cell's less the perfect cell's, with its electrons exchanged at the valence band's top and no reservoir for its atoms. Its nearest atoms are in Å from its middle. An atom's moment is the spin in its share of the cell, which can be a neighbour's dangling bond's. A small v is a vacancy.", "notes_with_values_in_HSE06_unless_they_name_another_method": ["Some of these results are doubtful; see the notes after them."], "band_gap_eV": {"HSE06": 2.53, "PBE0": 3.21, "r2SCAN": 1.24}, "binding_energies": {"at_fixed_charge": [{"reaction": "Cu_Zn(0) + Zn_i(+2) → Cu_Zn–Zn_i(+2)", "binding_eV": {"HSE06": 0.59, "PBE0": 0.59, "r2SCAN": 0.71, "r2SCAN_in_the_large_cell": 0.72}}, {"reaction": "Cu_Zn(0) + Zn_i(+2) + e⁻ → Cu_Zn–Zn_i(+1)", "binding_eV": {"HSE06": 2.53}}], "by_fermi_level_in_HSE06": [{"fermi_level": "the valence band's top", "reaction": "Cu_Zn(+1) + Zn_i(+2) + e⁻ → Cu_Zn–Zn_i(+2)", "binding_eV": {"HSE06": 0.4}}, {"fermi_level": "mid-gap", "reaction": "Cu_Zn(0) + Zn_i(+2) + e⁻ → Cu_Zn–Zn_i(+1)", "binding_eV": {"HSE06": 1.26}}, {"fermi_level": "the conduction band's bottom", "reaction": "Cu_Zn(0) + Zn_i(+2) + e⁻ → Cu_Zn–Zn_i(+1)", "binding_eV": {"HSE06": 2.53}}], "between_neutral_defects_in_HSE06": {"binding_eV": {"HSE06": 2.53}, "with_their_carriers_in_the_crystal": ["Cu_Zn–Zn_i(+1)", "Zn_i(+2)"]}}, "stable_charges_in_HSE06": [2, 1], "charge_transition_levels": [{"transition": "(+2/+1)", "above_valence_band_eV": {"HSE06": 0.6, "PBE0": 0.96, "r2SCAN": -0.37, "r2SCAN_in_the_large_cell": -0.39}, "below_conduction_band_in_HSE06_eV": 1.93}], "parts_alone": {"Cu_Zn": {"stable_charges_in_HSE06": [1, 0], "charge_transition_levels": [{"transition": "(+1/0)", "above_valence_band_eV": {"HSE06": 0.2, "PBE0": 0.55, "r2SCAN": 0.05, "r2SCAN_in_the_large_cell": 0.06}, "below_conduction_band_in_HSE06_eV": 2.33}], "levels_at_or_just_beyond_an_edge_in_HSE06": [{"transition": "(0/-1)", "above_valence_band_eV": {"HSE06": 2.79, "PBE0": 3.16, "r2SCAN": 1.64, "r2SCAN_in_the_large_cell": 1.6}, "below_conduction_band_in_HSE06_eV": -0.26, "below_conduction_band_in_PBE0_eV": 0.05}]}, "Zn_i": {"stable_charges_in_HSE06": [2], "charge_transition_levels": []}}, "states": [{"method": "HSE06", "charge": 3, "stable_for_fermi_levels_eV": null, "net_spin_μB": 2, "structure": "One Cu lies on a 4-fold site of Zn, with 4 O at 1.83 to 1.95 Å and 1 Zn at 2.67 Å. One Zn lies between the sites, with 5 O at 1.95 to 2.18 Å, 4 Zn at 2.51 to 2.68 Å and 1 Cu at 2.67 Å. Those two atoms are 2.67 Å apart. Of the host's other atoms, these have drawn together: Zn–O from 3.23 to 2.11 Å and Zn–Zn from 3.21 to 2.63 Å. Of the host's other atoms, these have drawn apart: Zn–O from 1.98 to 3.26 Å. Its largest moments, in μB, are 0.99 on Cu, 0.28 on O, 0.27 on O, 0.22 on O and 0.11 on O.", "energy_eV": {"HSE06": -6623.056}, "of_which_Kumagai_Oba_correction_eV": 1.945}, {"method": "HSE06", "charge": 2, "stable_for_fermi_levels_eV": [0.0, 0.6], "net_spin_μB": 1, "structure": "One Cu lies between the sites, with 6 O at 1.99 to 2.43 Å and 6 Zn at 2.38 to 2.73 Å. Its largest moments, in μB, are 0.69 on Cu.", "energy_eV": {"HSE06": -6624.09}, "of_which_Kumagai_Oba_correction_eV": 0.994, "nearest_atoms": ["Cu 0.00 0.00 0.00", "O -0.02 1.71 1.02", "O -1.50 -0.84 1.02", "O -0.02 -1.67 -1.31", "O 1.46 0.87 -1.33", "O 1.63 -0.94 1.11", "Zn 1.90 -1.08 -0.92", "Zn -1.92 -0.95 -1.05", "Zn -0.12 2.14 -1.06", "O -1.67 0.97 -1.48", "Zn 0.03 -1.95 1.86", "Zn 1.70 0.94 1.87", "Zn -1.73 1.00 1.86"], "next_state_found": {"method": "HSE06", "higher_by_eV": {"HSE06": 0.29}, "net_spin_μB": 1, "structure": "One Zn lies between the sites, with 4 O at 1.87 to 2.08 Å, 1 Cu at 2.44 Å and 2 Zn at 2.63 to 2.66 Å. One Cu lies between the sites, with 3 O at 1.80 to 2.01 Å and 3 Zn at 2.41 to 2.53 Å. A 4-fold site of Zn is empty, 1.05 Å from the Zn and 1.54 Å from the Cu. Those two atoms are 2.44 Å apart. Its largest moments, in μB, are 0.66 on Cu and 0.13 on O."}}, {"method": "HSE06", "charge": 1, "stable_for_fermi_levels_eV": [0.6, 2.53], "net_spin_μB": 0, "structure": "One Zn lies between the sites, with 4 O at 1.89 to 2.21 Å, 1 Cu at 2.27 Å and 2 Zn at 2.63 Å. One Cu lies between the sites, with 2 O at 1.79 to 1.83 Å and 4 Zn at 2.27 to 2.69 Å. A 4-fold site of Zn is empty, 1.11 Å from the Zn and 1.24 Å from the Cu. Those two atoms are 2.27 Å apart.", "energy_eV": {"HSE06": -6623.491}, "of_which_Kumagai_Oba_correction_eV": 0.322, "nearest_atoms": ["Zn -0.45 -0.26 -0.99", "Cu 0.61 0.36 0.92", "O -0.10 -0.06 2.51", "O 1.44 0.84 -0.64", "O -0.20 -2.12 -0.74", "O -1.93 0.89 -0.73", "O -0.22 -0.12 -3.06", "Zn 1.64 0.95 2.99", "Zn -1.98 0.96 -2.75", "Zn -0.16 -2.18 -2.77", "Zn 3.11 -0.12 0.07", "Zn 1.46 2.77 0.09", "O 3.07 -0.07 2.07", "O 1.48 2.70 2.08"], "next_state_found": {"method": "HSE06", "higher_by_eV": {"HSE06": 0.09}, "net_spin_μB": 0, "structure": "One Cu lies between the sites, with 2 O at 1.80 to 1.85 Å and 5 Zn at 2.27 to 2.64 Å. Of the host's other atoms, these have drawn apart: O–Zn from 1.97 to 3.26 Å."}}], "search": {"charges_tried": [-1, 0, 1, 2, 3, 4], "r2SCAN_relaxations_in_the_small_cell": 394, "r2SCAN_relaxations_in_the_main_cell": 27, "HSE06_relaxations": 12}, "host_crystal": {"lattice": "relaxed in r²SCAN", "primitive_cell_Å": ["3.2351 0.0000 0.0000", "-1.6176 2.8017 0.0000", "0.0000 0.0000 5.2112"], "atoms_Å": ["Zn 0.0000 1.8678 5.2096", "Zn 1.6176 0.9339 2.6040", "O 0.0000 1.8678 1.9767", "O 1.6176 0.9339 4.5823"], "static_permittivity_in_r2SCAN_xx_yy_zz": [8.8, 8.8, 9.7], "supercells": {"small": {"atoms": 72, "nearest_image_Å": 10}, "main": {"atoms": 140, "nearest_image_Å": 12.4, "matrix": [[2, 4, -1], [1, -3, -1], [-4, -3, -1]], "k_point": [0.23, -0.23, 0.25]}, "large": {"atoms": 280, "nearest_image_Å": 16}}}, "notes_on_the_results": {"notes_with_values_in_HSE06_unless_they_name_another_method": ["Cu_Zn–Zn_i(+2) is simply an interstitial Cu, since the Zn has taken the site back, so its binding is the gain from that exchange."]}, "run_times": ["search of many r²SCAN relaxations, four at a time, in the small cell, 9 runs (72 to 73 atoms): 864 to 2,090 s each on 16 vCPUs (AMD EPYC).", "r²SCAN relaxation, in the main cell, 28 runs: 40 to 319 s each on 8 vCPUs (AMD EPYC).", "HSE06 band edges, in the primitive cell (4 atoms): 8 s on 32 vCPUs (AMD EPYC).", "r²SCAN band edges, in the primitive cell, 2 runs (4 atoms): 5 to 10 s each on 32 vCPUs (AMD EPYC).", "HSE06 relaxation, in the main cell, 13 runs: 5 to 21 s each on one H100.", "r²SCAN relaxation, in the large cell: 57 s on 32 vCPUs (AMD EPYC).", "r²SCAN relaxation, in the large cell, 2 runs: 6 to 11 s each on one H100.", "PBE0 relaxation, in the main cell, 3 runs: 5 to 10 s each on one H100.", "PBE0 band edges, in the primitive cell (4 atoms): 7 s on 32 vCPUs (AMD EPYC)."]}